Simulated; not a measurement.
{"formula": "Sn(AsO4)F", "space_group": "Pnma", "property": "spin–orbit splittings at the band edges", "method": {"name": "r²SCAN with spin–orbit coupling", "program": "dft", "known_error": "In our tests on 11 semiconductors with no atom heavier than tellurium, r²SCAN's split-off energies were typically 5% under the measured ones (in Carrier and Wei, arXiv:cond-mat/0403409), while its gaps are usually too narrow, and its spin splittings have had only one test against measurement (Sakano et al., arXiv:1205.3005)."}, "notes": ["The bands, and so the gap, were made self-consistent with spin–orbit coupling, with no atom moved.", "The crystal has an inversion, which with time reversal keeps every level twofold, so no band's spins are split.", "The remaining notes are on the crystal's structure and ground state.", "The gap in r²SCAN is typically 20 to 30% too narrow, by our tests."], "structure": {"cell": {"a": 7.867, "b": 6.596, "c": 7.503}, "sites": [["Sn", "4c", 0.1234, 0.25, 0.2479], ["As", "4c", 0.3732, 0.25, 0.8711], ["O", "4c", 0.0532, 0.25, 0.5062], ["O", "4c", 0.1934, 0.25, 0.9911], ["O", "8d", 0.1262, 0.5519, 0.2312], ["F", "4c", 0.3732, 0.25, 0.3324]], "relaxed_in": "r²SCAN", "starting_structure": "a guess, made by putting other elements into another crystal's structure, and relaxing or resizing it with learned potentials"}, "values": {"r²SCAN_gap_without_the_coupling_eV": 3.0, "r²SCAN_gap_with_the_coupling_eV": 3.01, "valence_top_at": "Γ", "conduction_bottom_at": "Γ", "valence_spin_splitting_meV": 0, "valence_spin_splitting_coefficient_α_eV_Å": 0, "conduction_spin_splitting_meV": 0, "conduction_spin_splitting_coefficient_α_eV_Å": 0}, "ground_state": {"method": "r²SCAN", "program": "dft", "energy_above_hull_meV_per_atom": 0, "magnetic_order": "none"}, "notes_on_the_results": {"notes": ["Without the coupling, neither edge is a threefold level that lies clear of the other bands, so no split-off energy is given."]}, "run_times": {"this_property": ["r²SCAN+SOC single point with band energies (28 atoms, 36 k-points, with a search for the band edges over many further k-points): 29 s on 16 vCPUs (AMD EPYC)."]}}